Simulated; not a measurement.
{"formula": "PdSb2F12", "space_group": "P-1", "property": "Mössbauer parameters", "of": {"nucleus": "121Sb"}, "method": {"name": "r²SCAN+rVV10", "program": "dft", "known_error": "In our tests its isomer shifts missed 16 measured ones by 0.5 mm/s on average, and its quadrupole couplings missed 83 measured ones of various elements, three of them Sb's, by 10% in the median."}, "notes": ["The parameters are for atoms at rest. Velocities are for the γ ray of 37.13 keV. The coupling is eQVzz, for the ground level's tabulated quadrupole moment Q of −543 mb (Stone, IAEA, INDC(NDS)-0833, 2021).", "The isomer shift is against InSb, from the density at the nucleus by a straight line that is fitted to the measured shifts of 16 sites. In our tests that line put InSb itself at +0.47 mm/s, and not at zero. How well it ranks similar crystals hasn't been tested.", "Spin–orbit coupling is left out, which can move the gradients at and beside Sb. In our tests it moved some heavy elements' by next to nothing, and Bi's in Bi₂Se₃ by over half.", "Where the asymmetry is near 1, the signs and Vzz's axis say little."], "caution": "The crystal's structure or ground state is in some doubt; see the notes after the results.", "values": {"sites": {"Sb": {"isomer_shift_mm_per_s": 9.4, "quadrupole_coupling_mm_per_s": 3.83, "Vzz_1e21_V_per_m2": -8.73, "asymmetry": 0.89, "Vzz_axis": "towards a neighbouring F"}}}, "structure": {"cell": {"a": 5.03, "b": 5.218, "c": 8.489, "alpha": 77.72, "beta": 87.86, "gamma": 70.39}, "sites": [["Pd", "1a", 0, 0, 0], ["Sb", "2i", 0.2307, 0.5333, 0.7255], ["F", "2i", 0.1476, 0.249, 0.2703], ["F", "2i", 0.1584, 0.2784, 0.6251], ["F", "2i", 0.1769, 0.295, 0.9353], ["F", "2i", 0.2924, 0.7576, 0.8764], ["F", "2i", 0.3139, 0.7619, 0.5463], ["F", "2i", 0.3881, 0.6767, 0.2255]], "relaxed_in": "r²SCAN+rVV10", "starting_structure": "a guess, made by putting other elements into another crystal's structure, and relaxing or resizing it with learned potentials"}, "ground_state": {"method": "r²SCAN+rVV10", "program": "dft", "energy_above_hull_meV_per_atom": 49, "magnetic_order": "none"}, "notes_on_the_results": {"notes": ["By Löwdin's projections, Sb's valence shell holds 0.89 s and 1.45 p electrons, of which the p orbital along the axis of Vzz holds 0.48 electrons, and the two across it 0.49 each on average. These counts move charge from anions to cations, so they compare only between sites with like neighbours, and to about 0.03 electron. In our tests an imbalance of under 0.2 electron followed the gradient poorly. In a few test crystals an s electron was worth about −19 mm/s of shift, and a p electron +1.", "The remaining notes are on the crystal's structure and ground state.", "The crystal lies 49 meV per atom above another structure of this formula, one from our own calculations in space group R-3.", "In our tests on compounds of Rh, Ir, Pd, Pt or Au with oxygen or a halogen, so narrow a gap in r²SCAN+rVV10 was typically 45 to 65% narrower than HSE06's, which may itself be too wide."]}, "run_times": {"this_property": ["r²SCAN+rVV10 single point with electric field gradients (15 atoms, 192 k-points): 15 s on 16 vCPUs (AMD EPYC).", "r²SCAN+rVV10 single point (15 atoms, 192 k-points): 15 s on 16 vCPUs (AMD EPYC).", "Together these used 8.0 vCPU-minutes."]}}